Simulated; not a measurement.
{"formula": "Ga4SnSb2Se", "space_group": "I-42m", "property": "doping limits", "method": {"name": "r²SCAN+rVV10 supercells of the charged native defects, at one k-point, corrected for their size, and set against HSE06's band edges", "program": "VASP 6.6.1, with our DFT code for the band edges and the permittivity, and pydefect 0.10.1 for the correction", "known_error": "Where two crystals' limits differed by 0.75 eV or more, the one with the lower value had reached the higher measured carrier density in 26 of 26 p-type pairs, mostly against three oxides, and 36 of 47 n-type ones, and in wide gaps the limits can be too hopeful by 0.7 eV or more."}, "notes": ["The limits are from vacancies of Ga, Sn, Sb and Se; interstitial Ga, Sn, Sb and Se; the antisites Se on Sb, Se on Sn, Se on Ga, Sb on Sn, Sb on Ga, Sn on Ga, Ga on Se, Sb on Se, Sn on Se, Sn on Sb, Ga on Sb and Ga on Sn. Net charges are in brackets, with any spin. With its electrons paired, each is taken at its usual charges, or, if it has none, at growing charges of both signs, up to one that is too great for it, and beyond 4 only as far as its ions' full charges lead. Unpaired electrons are tried where one of those states has a level for them. A listed state needn't be the defect's stable one anywhere in the gap, and at a high charge may include carriers that the host traps beside it. The supercell has 48 atoms, and its images lie 11.3 Å apart. There, at one mean-value k-point, away from Γ, VASP relaxed 116 defect structures with PBEsol, and then, with r²SCAN+rVV10, each defect's best at each charge that it held. A relaxation stops, often at its first step in the second functional, once it is predicted to gain under 4 meV more in the first or 8 meV in the second, and that gain is counted. One that runs out of steps may have up to 50 meV left. The size correction (after Kumagai and Oba) uses a static permittivity of 16.0 to 17.5 by axis, from our DFT code's perturbation theory with r²SCAN. That functional gives this crystal a direct gap of only 0.35 eV, so the permittivity is a rough one, from a coarse k-mesh that avoids the points of high symmetry.", "A limit is the Fermi level at which the first of these native defects costs nothing, and says nothing of whether a dopant dissolves or is shallow.", "The remaining notes are on the crystal's structure and ground state.", "The ground state's two gaps alone don't show whether spin–orbit coupling has inverted the bands.", "With spin–orbit coupling a gap in r²SCAN+rVV10 is usually too narrow, unless the bands are inverted, so it needn't be nearer the real one than the gap without."], "caution": "The crystal's structure or ground state is in some doubt; see the notes after the results.", "values": {"host_band_gap_eV": 0.67, "p_type_limit_above_valence_band_eV": 0.17, "n_type_limit_below_conduction_band_eV": 0.42, "growth_for_these_limits": "the only one that competing phases leave"}, "structure": {"cell": {"a": 6.032, "c": 12.081}, "sites": [["Ga", "8i", 0.2473, 0.2473, 0.3778], ["Sn", "2a", 0, 0, 0], ["Sb", "4d", 0, 0.5, 0.25], ["Se", "2b", 0, 0, 0.5]], "relaxed_in": "r²SCAN+rVV10", "starting_structure": "a calculated one from the Alexandria database"}, "ground_state": {"method": "r²SCAN+rVV10", "program": "our DFT code", "energy_above_hull_meV_per_atom": 47, "magnetic_order": "none"}, "notes_on_the_results": {"notes": ["Aligned by the mean electrostatic potential, HSE06's valence-band top lies 0.12 eV below r²SCAN+rVV10's, and its conduction-band bottom 0.22 eV above r²SCAN+rVV10's, whose gap is 0.34 eV with the supercell's settings. These values leave out spin–orbit coupling, which narrows the ground state's gap by 0.12 eV. The chemical potentials are bounded by the crystal's competing phases, calculated in our DFT code with r²SCAN+rVV10 at 0 K. Any lower form of its own formula is ignored. These energies put the crystal 47 meV per atom above its competing phases of other formulas, so it is taken as level with them, which narrows the chemical potentials' range or fixes them.", "p-type limit: 0.17 eV, counted from the valence-band top into the gap. With the Fermi level there, Sb on Sn (+) costs nothing. By HSE06's edges that is too near the edge to tell whether p-type doping is hindered. This is with chemical potentials, counted from the elements at 0 K, of 0.00 eV for Ga, 0.00 eV for Sn, −0.41 eV for Sb and −1.35 eV for Se, in equilibrium with elemental Ga, elemental Sn, solid GaSb from the Materials Project and solid GaSe from the Materials Project.", "In that growth, with the Fermi level at the valence-band top, the formation energies, in the order in which the donors would pin it, are −0.17 eV for Sb on Sn (+), 0.16 eV for Se on Sb (+), 0.58 eV for Se on Sn (2+), 0.33 eV for Sn on Ga (+), 1.55 eV for Sb on Ga (2+), 3.69 eV for the Sn vacancy (4+), 3.74 eV for interstitial Sn (4+), 2.82 eV for the Sb vacancy (3+), 1.91 eV for interstitial Sn (2+), 3.00 eV for interstitial Sn (3+, spin 1/2), 3.20 eV for interstitial Sb (3+), 2.18 eV for the Se vacancy (2+), 1.11 eV for interstitial Ga (+), 1.17 eV for Ga on Se (+), 2.82 eV for the Sn vacancy (2+), 2.82 eV for the Sb vacancy (2+, spin 1/2), 1.48 eV for Sb on Ga (+, spin 1/2), 3.09 eV for interstitial Sb (2+, spin 1/2), 2.03 eV for Se on Ga (+), 2.30 eV for the Sb vacancy (+), 2.40 eV for the Se vacancy (+, spin 1/2), 2.62 eV for interstitial Sn (+, spin 1/2) and 3.08 eV for interstitial Sb (+). Where a defect costs more at a greater charge, by these energies it never takes that charge with the Fermi level in the gap. Sb on Sn (+) has 4 Ga at 2.67 Å, where Sn had 4 Ga at 2.61 Å.", "n-type limit: 0.42 eV, counted from the conduction-band bottom into the gap. With the Fermi level there, Sb on Se (−) costs nothing. This is in the same growth.", "In that growth, with the Fermi level at the conduction-band bottom, the formation energies, in the order in which the acceptors would pin it, are −0.42 eV for Sb on Se (−), −0.04 eV for Ga on Sn (−), −0.03 eV for Sn on Se (2−), −0.01 eV for Sn on Sb (−), 0.26 eV for Ga on Sb (2−), 0.39 eV for Ga on Se (2−, spin 1/2), 0.60 eV for Ga on Se (3−), 0.25 eV for Sn on Se (−, spin 1/2), 1.23 eV for the Ga vacancy (3−), 0.44 eV for Ga on Se (−), 1.98 eV for the Sn vacancy (4−), 1.51 eV for the Sb vacancy (3−), 1.63 eV for the Sn vacancy (3−, spin 1/2), 0.66 eV for Ga on Sb (−, spin 1/2), 1.34 eV for the Ga vacancy (2−, spin 1/2), 1.40 eV for the Se vacancy (2−), 1.60 eV for the Sb vacancy (2−, spin 1/2), 2.48 eV for the Sn vacancy (2−), 5.33 eV for interstitial Sn (4−), 2.77 eV for interstitial Se (2−), 4.58 eV for interstitial Sn (3−, spin 1/2), 1.97 eV for the Sb vacancy (−), 4.30 eV for interstitial Sn (2−), 2.39 eV for interstitial Sb (−) and 2.85 eV for interstitial Se (−, spin 1/2). Where a defect costs more at a greater charge, by these energies it never takes that charge with the Fermi level in the gap. For interstitial Sb (3−) and a lower form of interstitial Sn (2−) there is only a rough estimate from PBEsol, by which each would pin the Fermi level later. Sb on Se (−) has 4 Ga at 2.62 Å, where Se had 4 Ga at 2.57 Å.", "The Sn vacancy (+), interstitial Ga (3+), interstitial Ga (2+), Se on Ga (3+), Se on Ga (2+), Ga on Se (3+) and Ga on Se (2+) are left out, since each doesn't hold that charge here, and takes electrons from the valence band or from distant atoms. Interstitial Sn (−) is left out, since it doesn't hold that charge here, and gives electrons to the conduction band or to distant atoms. Whether a defect holds a charge was tested only in PBEsol or r²SCAN, so a state that is left out might be held with the Fermi level between r²SCAN's band edge and HSE06's. A hole or an electron in a wide orbital that is made of a band's own states is taken to move with that band's edge from r²SCAN to HSE06. The formation energies above include that change, which is 0.12 eV for the Se vacancy (+, spin 1/2), 0.12 eV for the Sb vacancy (2+, spin 1/2), 0.23 eV for interstitial Sn (4+), 0.22 eV for interstitial Sn (+, spin 1/2), 0.12 eV for interstitial Sn (3+, spin 1/2), 0.23 eV for Ga on Se (+), 0.12 eV for the Sb vacancy (2−, spin 1/2), 0.23 eV for the Sn vacancy (2−), 0.12 eV for the Ga vacancy (2−, spin 1/2), 0.44 eV for interstitial Sn (2−), 0.44 eV for interstitial Sn (4−), 0.44 eV for interstitial Sn (3−, spin 1/2), 0.12 eV for Sn on Se (−, spin 1/2) and 0.12 eV for Ga on Sb (−, spin 1/2).", "The remaining notes are on the crystal's structure and ground state.", "In r²SCAN+rVV10, a gap as narrow as this crystal's is often half the real one, or less."]}, "run_times": {"this_property": ["Our DFT code, r²SCAN single point, 2 runs (8 atoms): 7 s (75 k-points) and 12 s (200 k-points) on 4 vCPUs (AMD EPYC).", "Our DFT code, r²SCAN single point with band energies, 4 runs (8 atoms, 5×5×5 k-mesh): from 6 s (bands at 4 k-points) to 19 s (bands at 70 k-points) on 4 vCPUs, summing to 44 s.", "Our DFT code, HSE06 single point with band energies (8 atoms, 75 k-points, bands at 2 k-points): 41 s on 16 vCPUs (AMD EPYC).", "Our DFT code, r²SCAN DFPT permittivity and Born charges with their ground state (8 atoms, 75 k-points): 9.6 min on 4 vCPUs (AMD EPYC 9R45).", "Our DFT code, r²SCAN DFPT Γ-point phonons with their ground state (8 atoms, 75 k-points): 12 min on 16 vCPUs (AMD EPYC).", "pydefect, finite-size charge corrections, 165 runs: 2 to 3 s each on 4 vCPUs, summing to 5.7 min.", "Its runs, timed or not, include those on the perfect crystal, and any on an element, but not those behind its hull of competing phases."]}}